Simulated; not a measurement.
{"formula": "Ba3NiIr2O9", "space_group": "P6_3/mmc", "property": "vacancy", "of": {"defect": "O vacancy", "site": ["O", "12k", 0.1706, 0.3412, 0.5824], "charge": 0}, "method": {"name": "r²SCAN+U (U = 2.4 eV on Ni) supercell, relaxed in a fixed cell", "program": "dft", "known_error": ""}, "notes": ["It is in a ferromagnetic supercell of 90 atoms that repeats every 10.0 Å.", "The crystal is a metal, so the vacancy's electrons weren't started on chosen atoms, where a U might hold them.", "With a U, the energy of elemental O has a shift that is fitted to measured formation enthalpies.", "In the compound the chemical potential of O is at most its element's, and wherever it is lower, the vacancy costs less by as much.", "An element's sites are numbered in the order in which the structure lists them.", "The values leave out spin–orbit coupling.", "The remaining notes are on the crystal's structure and ground state.", "The magnetic orders were compared without spin–orbit coupling, which is strong on Ir, and can change which is lowest.", "r²SCAN+U can choose the wrong magnetic order, or give one to a crystal that really has none."], "caution": "The crystal's structure or ground state is in some doubt; see the notes after the results.", "structure": {"cell": {"a": 5.765, "c": 14.234}, "sites": [["Ba", "2b", 0, 0, 0.25], ["Ba", "4f", "1/3", "2/3", 0.0856], ["Ni", "2a", 0, 0, 0], ["Ir", "4f", "1/3", "2/3", 0.6563], ["O", "6h", 0.5139, 0.0278, 0.25], ["O", "12k", 0.1706, 0.3412, 0.5824]], "relaxed_in": "r²SCAN+U (U = 2.4 eV on Ni)", "starting_structure": "a calculated one from the Materials Project"}, "values": {"formation_energy_with_its_atom_put_in_its_element_eV": 3.01, "the_same_with_no_atom_moved_eV": 3.64, "element_as": "O₂'s fitted energy", "change_of_net_moment_muB": -2.0}, "ground_state": {"method": "r²SCAN+U", "program": "dft", "energy_above_hull_meV_per_atom": 10, "magnetic_order": "ferromagnetic"}, "notes_on_the_results": {"notes": ["Of the sites that DFT relaxed, the cheapest is O2.", "Relaxing moves the nearest atoms: 1 Ir by 0.12 Å outwards; 1 Ni by 0.14 Å outwards.", "A learned potential (PET-OMat) gave DFT its first guesses, and found no other low minimum by pushing the atoms around this vacancy. Also relaxed: O1, 0.23 eV higher (its largest move is O's 0.17 Å). That comparison is only on the relaxation's coarser k-points.", "The remaining notes are on the crystal's structure and ground state.", "The Ir ions lie on a symmetry axis and, by a rough count from the net moment, may have their d level partly filled. Uniform strains that split it led to no clearly lower state, but no run started from a Jahn–Teller distortion that alternates from ion to ion. So r²SCAN+U could have missed a gap that needs such a distortion, or an order of the orbitals or charges.", "The crystal comes out as a metal with its U, which suits insulators: a U favours moments, and an order of charges or orbitals that would open a gap can be missed.", "Spin–orbit coupling takes the ground state's density of states at the Fermi level from 0.43 to 0.26 per eV per atom."]}, "run_times": {"this_property": ["The learned potential PET-OMat, relaxations of a supercell with a vacancy (89 atoms, 2 defect positions): 96 s on 16 vCPUs (AMD EPYC).", "r²SCAN+U relaxation in a fixed cell, 3 runs (18 k-points, spin-polarised): from 3.1 min (90 atoms, 5 steps) to 12 min (89 atoms, 7 steps) on 16 vCPUs (Intel Xeon), summing to 20 min.", "r²SCAN+U single point, 4 runs (spin-polarised): from 64 s (30 atoms, 432 k-points) to 27 min (89 atoms, 144 k-points) on 16 vCPUs (Intel Xeon), summing to 39 min.", "r²SCAN+U single point (30 atoms, 54 k-points, spin-polarised): 57 s on 4 vCPUs (Intel Xeon).", "Together these used 16 vCPU-hours.", "Its runs, timed or not, include those on the perfect crystal, but not any shared ones behind its element's energy."]}}